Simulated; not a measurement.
{"formula": "LaCu4As3", "space_group": "P4/mmm", "property": "orbital make-up of the electronic states", "method": {"name": "r²SCAN, with Löwdin's projections of the states", "program": "our DFT code", "known_error": "In our tests on 61 crystals, our DFT code and VASP agreed within 0.05 eV on a centre and 1 point on a share nine times in ten, but another choice of orbitals often changes a share by 10 to 60% of itself, and typically moves a centre by 0.1 eV, or by 0.3 for an early metal's d and 0.7 for a metal's p."}, "notes": ["Our DFT code projects the states on free atoms' orbitals, made orthogonal by Löwdin's method, and our own script averages over energy, so counts and shares are approximate.", "A shell's centre is the mean energy of the middle 80% of its filled states, over all its element's atoms, and its marks are the means around their 10% and 90% points. Its count includes its share of the bonds, so a formally empty shell has one too.", "Energies are from the Fermi level, and states are counted down to −12 eV, or −17 for La 5d, As 4s and As 4p. A shell may have gaps between its marks, so its centre is a mean and needn't be a level. Weight in a distant band can pull a mark far out, and the centre too.", "Densities of states are of both spins, and are converged to about 5%, except beside narrow peaks and in dips. Those at the Fermi level are averaged over about 0.1 eV, so beside a steep edge they take in its tail.", "The rest of the states lies in shells that aren't named, such as most elements' outer s, or in no orbital, as between the atoms. Most metals' empty p shells aren't projected on, so their neighbours' counts and shares take in part of that weight.", "The d shell of La is wide enough to take in part of the neighbours' states, so its weight in the filled states and at the Fermi level can be too high.", "The f shell of La is empty in the free atom, so its count is mixed in from other states, and its weight in the filled states and at the Fermi level depends much on the projection."], "values": {"filled_shells": {"La 5d": {"electrons_per_atom": 2.1, "centre_eV": null, "lower_mark_eV": null, "upper_mark_eV": -0.5}, "La 4f": {"electrons_per_atom": 0.2, "centre_eV": -1.71, "lower_mark_eV": -5.3, "upper_mark_eV": -0.2}, "Cu 3d": {"electrons_per_atom": 9.7, "centre_eV": -3.21, "lower_mark_eV": -4.5, "upper_mark_eV": -1.9}, "As 4s": {"electrons_per_atom": 1.6, "centre_eV": -11.55, "lower_mark_eV": -12.6, "upper_mark_eV": -5.9}, "As 4p": {"electrons_per_atom": 4.0, "centre_eV": -3.71, "lower_mark_eV": -6.1, "upper_mark_eV": -0.8}}, "states_at_the_fermi_level_per_eV_per_atom": 0.35, "mean_states_per_eV_per_atom_in_ranges_from_the_fermi_level": {"−1.5 to 0 eV": 0.53, "−0.3 to 0 eV": 0.35, "0 to 0.3 eV": 0.35, "0 to 1.5 eV": 0.28}, "shares_at_the_fermi_level_percent": {"As 4p": 50, "Cu 3d": 23, "La 5d": 12, "La 4f": 4, "As 4s": 2, "the rest": 8}, "states_at_the_fermi_level_per_eV_per_atom_of_its_element": {"La 5d": 0.34, "La 4f": 0.1, "Cu 3d": 0.16, "As 4s": 0.02, "As 4p": 0.46}}, "structure": {"cell": {"a": 4.004, "c": 8.695}, "sites": [["La", "1a", 0, 0, 0], ["Cu", "4i", 0, 0.5, 0.3353], ["As", "1b", 0, 0, 0.5], ["As", "2h", 0.5, 0.5, 0.1768]], "relaxed_in": "r²SCAN", "starting_structure": "a calculated one from the Alexandria database"}, "ground_state": {"method": "r²SCAN", "program": "our DFT code", "energy_above_hull_meV_per_atom": 42, "magnetic_order": "none"}, "notes_on_the_results": {"notes": ["Part of La 5d lies far down, among the s bands, which pull its lower mark down to −9.5 eV, and can pull its centre too, which comes out at −3.07 eV, so neither is given as a value.", "Within 1.5 eV of the Fermi level the density of states, per eV and atom and averaged over about 0.1 eV, is highest (0.76) at −1.25 eV. Within 1.5 eV of the Fermi level it is lowest (0.19) at +0.90 eV."]}, "run_times": {"this_property": ["Our DFT code, r²SCAN single point with density of states (8 atoms, 324 k-points, 2,048-point k-mesh for the density of states): 46 s on 4 vCPUs (AMD EPYC)."]}}